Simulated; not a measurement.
{"formula": "La2Ru2Sn2C", "space_group": "C2/m", "property": "relaxed structure and formation energy", "method": {"name": "r²SCAN", "program": "dft", "known_error": "On alloys and other crystals with few anions or none in our tests, it missed measured formation enthalpies by 0.05 eV per atom and volumes by 1.5% on average. Its competing phases and elements may have used any of our builds. Put on one zero, their energies agreed within 0.13 meV per atom in nine of ten, but about one magnetic run in fifty ended in another state."}, "notes": ["A learned potential took the relaxation's first steps, and DFT finished it. No distortion of lower symmetry was looked for, except any that an order of spins or orbitals brings, so the crystal may be unstable against one.", "The values with spin–orbit coupling rest on a further run, with no atom moved. All the others leave it out.", "The hull is built from a list of measured and predicted phases of these elements, in the same method. Most of those were relaxed by a learned potential and then loosely by DFT, which in a few left the potential's cell as it was.", "In our tests the cohesive energies of 22 transition metals missed by 0.4 eV per atom on average, and a compound carries its elements' errors in proportion.", "The states at the Fermi level are averaged over about 0.1 eV.", "Our list of phases has no other structure of this formula, so none was compared.", "r²SCAN puts grey tin, the reference for Sn, about 0.1 eV per atom too far below white tin, the metal (against the real difference in Mehl et al., arXiv:2010.07168). So a metal's formation energy can be about 0.1 eV too high for each Sn atom, as our fit to measured intermetallics also finds, with a wide scatter. That changes its energy above the hull only where elemental Sn is a competing phase."], "structure": {"cell": {"a": 11.886, "b": 4.397, "c": 7.644, "beta": 129}, "sites": [["La", "4i", 0.4494, 0, 0.7237], ["Ru", "4i", 0.182, 0, 0.0734], ["Sn", "4i", 0.1676, 0, 0.7107], ["C", "2a", 0, 0, 0]], "relaxed_in": "r²SCAN", "before_relaxation": {"source": "a calculated one from the Alexandria database", "space_group": "C2/m", "cell": {"a": 11.912, "b": 4.409, "c": 7.64, "beta": 128.68}, "sites": [["La", "4i", 0.4518, 0, 0.7267], ["Ru", "4i", 0.1827, 0, 0.0735], ["Sn", "4i", 0.1667, 0, 0.706], ["C", "2a", 0, 0, 0]]}}, "values": {"formation_energy_eV_per_atom": -0.605, "energy_above_hull_meV_per_atom": 0, "cohesive_energy_eV_per_atom": 5.55, "band_gap_eV": 0.0, "states_at_fermi_level_per_eV_per_atom": 0.54, "unenhanced_sommerfeld_coefficient_mJ_per_K2_per_mol_of_atoms": 1.26, "density_g_per_cm3": 7.8, "volume_Å3_per_atom": 22.18, "magnetic_order": "none", "formation_energy_with_spin_orbit_eV_per_atom": -0.607, "band_gap_with_spin_orbit_eV": 0.0, "states_at_fermi_level_with_spin_orbit_per_eV_per_atom": 0.54, "dimensions_of_bonding": 3, "is_polar": false, "nearest_neighbours_Å": {"Ru–C": 1.86, "Ru–Sn": 2.65, "La–C": 2.84}, "neighbours": {"La": "2 C at 2.84 Å (102° apart), 5 Ru (2 at 3.21, 2 at 3.57 and 1 at 3.61 Å), 5 Sn (1 at 3.29, 2 at 3.45 and 2 at 3.46 Å) and 1 La at 3.59 Å [1 more Sn at 3.83 Å]", "Ru": "1 C at 1.86 Å, 3 Sn (2 at 2.65 and 1 at 2.67 Å), 5 La (2 at 3.21, 2 at 3.57 and 1 at 3.61 Å) and 2 Ru at 3.32 Å", "Sn": "3 Ru (2 at 2.65 and 1 at 2.67 Å), 1 Sn at 3.18 Å and 5 La (1 at 3.29, 2 at 3.45 and 2 at 3.46 Å) [1 more La at 3.83 Å]", "C": "2 Ru at 1.86 Å (180° apart) and 4 La at 2.84 Å [CRu₂La₄ octahedron, uneven bonds, angles 78 to 102°]"}, "lowest_mixture_of_other_formulas": [{"formula": "LaRuSn", "space_group": "C2/m", "share_of_atoms": 0.857, "formation_energy_eV_per_atom": -0.627, "structure_is_by_analogy": true}, {"formula": "C", "share_of_atoms": 0.143}], "energy_above_that_mixture_meV_per_atom": -68}, "notes_on_the_results": {"notes": ["The formation energy is relative to double hcp La, hcp Ru, grey Sn and graphite.", "The relaxed crystal is itself among the listed phases, one from Alexandria.", "No lower state came from starting with parallel or opposed spins."]}, "run_times": {"relaxation_and_ground_state": ["The learned potential PET-MAD, first guess at the structure, which DFT may not use (7 atoms): 8 s on 4 vCPUs (AMD EPYC).", "r²SCAN single point, 8 runs (7 atoms): from 7 s (240 k-points, light settings) to 16 s (240 k-points, spin-polarised, light settings) on 4 vCPUs (AMD EPYC), summing to 82 s.", "r²SCAN single point, 5 runs: from 9 s (7 atoms, 576 k-points) to 14 s (14 atoms, 120 k-points, spin-polarised, light settings) on 16 vCPUs (Intel Xeon), summing to 57 s.", "r²SCAN relaxation (7 atoms, 288 k-points, 7 steps): 10 s on 16 vCPUs (Intel Xeon).", "r²SCAN single point with band energies (7 atoms, 288 k-points, bands at 418 k-points): 22 s on 16 vCPUs (Intel Xeon).", "r²SCAN single point with density of states (7 atoms, 144 k-points, 1,152-point k-mesh for the density of states): 10 s on 16 vCPUs (Intel Xeon).", "r²SCAN+SOC single point with density of states (7 atoms, 144 k-points, 1,152-point k-mesh for the density of states): 35 s on 16 vCPUs (Intel Xeon).", "Together these used 42 vCPU-minutes."]}}